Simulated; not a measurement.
{"formula": "TlCdCl3", "space_group": "Pnma", "property": "electronic permittivity and Born charges", "method": {"name": "HSE06 perturbation theory, with the ions held, on the structure from r²SCAN+rVV10", "program": "dft", "known_error": "In our tests of HSE06 on 19 crystals without moments, the electronic permittivity was typically 2% from the measured one, and at worst 35% too low."}, "notes": ["The indices and the reflectance, at normal incidence, hold well below the gap and above the vibrations, and the polarisability is by Clausius and Mossotti's relation. A single permittivity is a mean over directions, and the single index and the reflectance follow from the mean electronic permittivity. The principal indices are listed lowest first, and the birefringence is their spread.", "Tensors have x along a and y in the plane of a and b, and a Born tensor is that of the atom at its site's listed position, with a row for each direction of the field. An element's sites are numbered in the structure's order.", "The structure's stability wasn't tested in HSE06.", "The values leave out spin–orbit coupling.", "The remaining notes are on the crystal's structure and ground state.", "Without spin–orbit coupling, the gap in r²SCAN+rVV10 of a halide of Tl or Pb is typically about 10% too narrow.", "With spin–orbit coupling a gap in r²SCAN+rVV10 is usually too narrow, so it needn't be nearer the real one than the gap without."], "caution": "Some of these results are doubtful; see the notes after them.", "structure": {"cell": {"a": 8.857, "b": 3.942, "c": 14.735}, "sites": [["Tl", "4c", 0.0702, 0.25, 0.176], ["Cd", "4c", 0.3323, 0.25, 0.9431], ["Cl", "4c", 0.2096, 0.25, 0.7876], ["Cl", "4c", 0.3341, 0.25, 0.5048], ["Cl", "4c", 0.4751, 0.25, 0.103]], "relaxed_in": "r²SCAN+rVV10", "starting_structure": "a calculated one from the Materials Project"}, "values": {"electronic_permittivity": 3.81, "refractive_index": 1.95, "principal_refractive_indices": [1.947, 1.948, 1.964], "birefringence": 0.017, "reflectance_below_the_gap": 0.104, "electronic_polarisability_Å3_per_formula_unit": 14.9, "electronic_permittivity_tensor": [[3.79, 0, 0], [0, 3.86, 0], [0, 0, 3.79]], "born_charges_e": [{"site": "Tl", "mean": 1.92, "tensor": [[2.07, 0, 0.11], [0, 1.75, 0], [0.19, 0, 1.96]]}, {"site": "Cd", "mean": 2.48, "tensor": [[2.35, 0, 0.21], [0, 2.72, 0], [0.12, 0, 2.37]]}, {"site": "Cl1", "mean": -1.57, "tensor": [[-1.79, 0, 0.23], [0, -1.44, 0], [0.16, 0, -1.49]]}, {"site": "Cl2", "mean": -1.48, "tensor": [[-1.26, 0, -0.25], [0, -1.74, 0], [-0.24, 0, -1.44]]}, {"site": "Cl3", "mean": -1.35, "tensor": [[-1.36, 0, -0.22], [0, -1.29, 0], [-0.12, 0, -1.4]]}]}, "ground_state": {"method": "r²SCAN+rVV10", "program": "dft", "energy_above_hull_meV_per_atom": 0, "magnetic_order": "none"}, "notes_on_the_results": {"notes": ["Those differ slightly, which adds to the error of any difference between the runs, and can by itself fail a check.", "The field's k-mesh was a little too coarse. So HSE06's response is corrected by two thirds of the change that r²SCAN shows from that mesh to a converged one, since HSE06's electronic permittivity changed by about that share in our tests. Uncorrected, the mean electronic permittivity is 3.77."]}, "run_times": {"this_property": ["HSE06 single point (20 atoms, 6 k-points): 14 s on 16 vCPUs (AMD EPYC).", "HSE06 DFPT permittivity and Born charges with their ground state (20 atoms, 6 k-points): 9.7 min on 16 vCPUs (AMD EPYC).", "r²SCAN DFPT permittivity and Born charges with their ground state (20 atoms, 6 k-points): 89 s on 16 vCPUs (AMD EPYC).", "r²SCAN DFPT permittivity and Born charges with their ground state (20 atoms, 20 k-points, further k-points of its own for the field's response): 27 s on 16 vCPUs (Intel Xeon).", "Together these used 3.2 vCPU-hours."]}}